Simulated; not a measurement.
{"formula": "SbAs", "space_group": "R3m", "property": "formation and cohesive energy", "units": {"formation energy": "eV per atom", "cohesive energy": "eV per atom"}, "notes": ["These energies are for 0 K, without zero-point motion, and without spin–orbit coupling unless their method names it.", "SbAs is usually described with Sb and As sharing the one site of arsenic's structure. This is an ordered model of it, in R3m.", "A method without structure_from relaxed the crystal itself. Its time sums all of its runs on this crystal, with any search of magnetic orders. A method with structure_from starts from that ground state, whose runs its time leaves out, and so does one with relaxed_again_from, which then relaxes the crystal by its own method. Runs on elements and free atoms, which many crystals share, are mostly left out too. Machines differ, so like runs' times can differ severalfold. K-points are counted before symmetry."], "calculated": {"the local density approximation": [{"method": "LDA", "program": "our DFT code", "notes": ["Its PAW files were made for PBE, and in tests two programs' LDA formation energies typically differed by 0.01 eV per atom, and by 0.02 in oxides."], "values": {"formation energy": -0.008}, "vCPU_hours": 0.13, "longest_run": "Our DFT code, LDA relaxation (2 atoms, 2,000 k-points, 8 steps): 28 s on 4 vCPUs (Intel Xeon)"}], "GGAs": [{"method": "AM05", "program": "VASP 6.6.1", "values": {"formation energy": -0.009}}, {"method": "BLYP", "program": "our DFT code", "caution": "Some of these results are doubtful; see the notes after them.", "values": {"formation energy": 0.004}, "vCPU_hours": 0.13, "longest_run": "Our DFT code, BLYP relaxation, unconverged (2 atoms, 7×7×7 k-mesh, 30 steps): 35 s on 4 vCPUs (Intel Xeon)", "notes_on_the_results": {"notes": ["Its relaxation moved far from the starting structure, so its bonding may differ from the real crystal's."]}}, {"method": "PBEsol", "program": "VASP 6.6.1", "values": {"formation energy": -0.01}}, {"method": "revPBE", "program": "our DFT code", "values": {"formation energy": 0.027}, "vCPU_hours": 0.12, "longest_run": "Our DFT code, revPBE relaxation (2 atoms, 3,584 k-points, 7 steps): 18 s on 4 vCPUs (AMD EPYC)"}, {"method": "RPBE", "program": "our DFT code", "values": {"formation energy": 0.033}, "vCPU_hours": 0.13, "longest_run": "Our DFT code, RPBE relaxation (2 atoms, 3,584 k-points, 7 steps): 19 s on 4 vCPUs (AMD EPYC)"}], "GGAs with dispersion forces": [{"method": "BEEF-vdW", "program": "VASP 6.6.1", "values": {"formation energy": 0.002}}, {"method": "optB86b-vdW", "program": "VASP 6.6.1", "values": {"formation energy": -0.011}}, {"method": "optB88-vdW", "program": "VASP 6.6.1", "values": {"formation energy": -0.01}}, {"method": "rev-vdW-DF2", "program": "VASP 6.6.1", "values": {"formation energy": -0.011}}, {"method": "revPBE+D3", "program": "our DFT code", "values": {"formation energy": -0.016}, "vCPU_hours": 0.13, "longest_run": "Our DFT code, revPBE+D3 relaxation (2 atoms, 17×17×17 k-mesh, 7 steps): 21 s on 4 vCPUs (AMD EPYC)"}, {"method": "rVV10", "program": "VASP 6.6.1", "values": {"formation energy": -0.009}}, {"method": "vdW-DF-cx", "program": "VASP 6.6.1", "values": {"formation energy": -0.011}}, {"method": "vdW-DF2", "program": "VASP 6.6.1", "values": {"formation energy": -0.004}}, {"method": "vdW-DF3-opt2", "program": "VASP 6.6.1", "values": {"formation energy": -0.011}}], "meta-GGAs": [{"method": "LAK", "program": "VASP 6.6.1", "caution": "Some of these results are doubtful; see the notes after them.", "values": {"formation energy": 0.014}, "notes_on_the_results": {"notes": ["Its relaxation moved far from the starting structure, so its bonding may differ from the real crystal's."]}}, {"method": "MS2", "program": "VASP 6.6.1", "values": {"formation energy": -0.008}}, {"method": "OFR2", "program": "VASP 6.6.1", "notes": ["In our tests this functional took one or more elements, which it isn't run on, to energies that seem too low by over 0.1 eV per atom. A compound could do the same."], "values": {"formation energy": -0.009}}, {"method": "r²SCAN", "program": "our DFT code", "values": {"formation energy": -0.001, "cohesive energy": 2.71}, "vCPU_hours": 0.18, "longest_run": "Our DFT code, r²SCAN single point with density of states (2 atoms, 14×14×14 k-mesh): 25 s on 4 vCPUs (Intel Xeon)"}, {"method": "r²SCAN", "program": "VASP 6.6.1", "values": {"formation energy": -0.002, "cohesive energy": 2.7}}, {"method": "r²SCAN", "program": "ABINIT 10.8.3", "values": {"formation energy": -0.001}}, {"method": "r²SCAN+D3", "program": "our DFT code", "values": {"formation energy": -0.011}, "vCPU_hours": 0.13, "longest_run": "Our DFT code, r²SCAN+D3 relaxation (2 atoms, 16×16×16 k-mesh, 7 steps): 23 s on 4 vCPUs (AMD EPYC)"}, {"method": "r²SCAN+rVV10", "program": "our DFT code", "values": {"formation energy": -0.011, "cohesive energy": 2.94}, "vCPU_hours": 0.18, "longest_run": "Our DFT code, r²SCAN+rVV10 single point with band energies (2 atoms, 1,024 k-points, bands at 56 k-points): 16 s on 4 vCPUs (Intel Xeon)"}, {"method": "SCAN", "program": "VASP 6.6.1", "values": {"formation energy": 0.011}}, {"method": "r²SCAN+rVV10, corrected for spin–orbit coupling", "program": "our DFT code", "structure_from": "r²SCAN+rVV10", "spin_orbit_shift_from": {"formation energy": "r²SCAN+rVV10+SOC in our DFT code"}, "values": {"formation energy": -0.009}, "vCPU_hours": 0.12, "longest_run": "Our DFT code, r²SCAN+rVV10+SOC single point with density of states (2 atoms, 14×14×14 k-mesh): 13 s on 16 vCPUs (AMD EPYC)"}, {"method": "r²SCAN, corrected for spin–orbit coupling", "program": "our DFT code", "structure_from": "r²SCAN", "spin_orbit_shift_from": {"formation energy": "r²SCAN+SOC in our DFT code"}, "values": {"formation energy": 0.001}, "vCPU_hours": 0.098, "longest_run": "Our DFT code, r²SCAN+SOC single point with density of states (2 atoms, 14×14×14 k-mesh): 13 s on 16 vCPUs (AMD EPYC)"}], "hybrid functionals": [{"method": "HSE06", "program": "our DFT code", "values": {"formation energy": 0.011}, "vCPU_hours": 2.0, "longest_run": "Our DFT code, HSE06 relaxation (2 atoms, 800 k-points, 6 steps): 6.9 min on 16 vCPUs (Intel Xeon)"}, {"method": "HSE06", "program": "VASP 6.6.1", "values": {"formation energy": 0.016}}, {"method": "HSE06+D3", "program": "our DFT code", "values": {"formation energy": -0.013}, "vCPU_hours": 1.9, "longest_run": "Our DFT code, HSE06+D3 relaxation (2 atoms, 1,024 k-points, 8 steps): 6.4 min on 16 vCPUs (AMD EPYC)"}, {"method": "HSEsol", "program": "our DFT code", "values": {"formation energy": -0.009}, "vCPU_hours": 2.4, "longest_run": "Our DFT code, HSEsol relaxation (2 atoms, 800 k-points, 8 steps): 8.6 min on 16 vCPUs (Intel Xeon)"}, {"method": "PBE0", "program": "our DFT code", "values": {"formation energy": 0.018}, "vCPU_hours": 2.1, "longest_run": "Our DFT code, PBE0 relaxation (2 atoms, 800 k-points, 6 steps): 7.2 min on 16 vCPUs (Intel Xeon)"}, {"method": "r²SCAN0", "program": "our DFT code", "values": {"formation energy": 0.021}, "vCPU_hours": 1.4, "longest_run": "Our DFT code, r²SCAN0 relaxation (2 atoms, 800 k-points, 8 steps): 4.9 min on 16 vCPUs (AMD EPYC)"}, {"method": "r²SCANh", "program": "our DFT code", "values": {"formation energy": 0.011}, "vCPU_hours": 1.8, "longest_run": "Our DFT code, r²SCANh relaxation (2 atoms, 800 k-points, 7 steps): 6.0 min on 16 vCPUs (AMD EPYC)"}, {"method": "HSE06, corrected for spin–orbit coupling", "program": "our DFT code", "structure_from": "HSE06", "spin_orbit_shift_from": {"formation energy": "r²SCAN+SOC in our DFT code"}, "values": {"formation energy": 0.013}, "vCPU_hours": 0.084, "longest_run": "Our DFT code, r²SCAN+SOC single point with density of states (2 atoms, 14×14×14 k-mesh): 12 s on 16 vCPUs (AMD EPYC)"}]}, "without_a_value": [{"methods": ["B3LYP in our DFT code"], "why": "It ran, and gave no value of this that we count. Its report says: Elemental Sb couldn't be calculated in B3LYP, so there is no formation energy."}], "notes_on_the_results": {"notes": ["The starting structure is a guess, made by ordering Sb and As on the sites of arsenic's structure, in the cell of an entry of the Crystallography Open Database, with 2 atoms in the primitive cell."], "notes_on_several_methods": [{"methods": ["r²SCAN", "r²SCAN, corrected for spin–orbit coupling"], "note": "Its formation energy is from rhombohedral Sb (space group R-3m) and black As (space group Cmce, not its usual form)."}]}}